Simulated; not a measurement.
{"formula": "TiCoP", "space_group": "Pnma", "property": "surface energy and work function", "of": {"face": "(1 0 0)", "termination": "Ti, with Co at 0.69 Å beneath it as cut"}, "method": {"name": "r²SCAN on a slab", "program": "dft", "known_error": "In our r²SCAN tests, work functions were 0.2 eV too low on average and up to 0.7 (37 faces of 16 crystals), and five elements' mean surface energies within 21% of measurement; compounds' are untested."}, "notes": ["The slab has no spin, so any moment that Co would take up at the face is left out.", "The surface stress is rough: in our test on one face of a metal, it went from 0.8 to 1.9 N/m with the mesh and the thickness.", "The cut breaks 25.0 Ti–Co (2.67 to 2.83 Å), 16.7 Ti–P (2.52 Å), 16.7 Ti–Ti (3.02 to 3.15 Å), 8.3 Co–Co (2.57 Å) and 8.3 Co–P (2.26 Å) bonds per nm², for the two new faces together.", "The slab is bare and stoichiometric. A learned potential (PET-OMat) chose its cut and starting positions, from which r²SCAN relaxed it. A reconstruction may have been missed, and no other thickness was tried."], "values": {"surface_energy_J_per_m2": 2.92, "work_function_eV": 2.93, "tensile_surface_stress_averaged_over_directions_N_per_m": -1.1, "outer_atoms_move_out_from_slab_middle_A": {"Ti": -0.24}}, "structure": {"cell": {"a": 6, "b": 3.533, "c": 6.788}, "sites": [["Ti", "4c", 0.0234, 0.25, 0.179], ["Co", "4c", 0.1388, 0.25, 0.5626], ["P", "4c", 0.2678, 0.25, 0.8794]], "relaxed_in": "r²SCAN", "starting_structure": "a calculated one from the Materials Project", "slab": {"atoms": 24, "thickness_A": 12.0, "surface_cell": {"a": 3.53, "b": 6.79, "gamma": 90.0}}}, "ground_state": {"method": "r²SCAN", "program": "dft", "energy_above_hull_meV_per_atom": 0, "magnetic_order": "none"}, "run_times": {"this_property": ["The learned potential PET-OMat, first guess at the structure, which DFT may not use (12 atoms): 20 s on 4 vCPUs (AMD EPYC).", "The learned potential PET-OMat, screening and relaxations of candidate slabs, 3 runs (at most 112 atoms): from 34 s (1 face) to 4.2 min (13 faces) on 16 vCPUs, summing to 5.7 min.", "r²SCAN relaxation in a fixed cell, 4 runs (cell with vacuum): from 29 s (24 atoms, 66 k-points, 5 steps) to 86 s (60 atoms, 24 k-points, 5 steps) on 16 vCPUs (AMD EPYC), summing to 3.4 min.", "r²SCAN single point, 7 runs: from 18 s (12 atoms, 1,408 k-points) to 83 s (60 atoms, 48 k-points, cell with vacuum) on 16 vCPUs (AMD EPYC), summing to 4.8 min.", "Together these used 3.7 vCPU-hours.", "These runs were for 4 cuts of its faces together."]}}